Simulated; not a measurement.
{"series": "Capture at the levels of Ge_Si in orthorhombic Si₂N₂O", "what_changes": "the charge", "about": "These values are gathered from the members' own records, and the series may have further members that aren't given here. A pair of members is compared in the methods that have both. The methods disagree on it if two put it in opposite orders, each by more than any stated margin, and it's otherwise too close to tell if one is within that margin. Signs are counted likewise. A percentage is null where the mean size is within the margin. Agreement between methods doesn't show that they're right.", "quantities": [{"quantity": "the level above the valence band, in eV", "methods_and_checks": ["DFT, in supercells of 120 to 224 sites, with the screened hybrid HSE06, r²SCAN with 1/ε∞ of exact exchange (DD-r²SCAN), the middle-range hybrid HISS and plain r²SCAN. Each has its own band edges and its own curves, along the line between the two charges' minima. A small v is a vacancy. HSE06's levels passed their lab check, missing 55 measured ones, mostly in Si, Ge and GaN, by 0.13 eV on average (10% of the gap), while HISS's and r²SCAN's failed it. HSE06's differences within a host missed by 0.14 eV, nearly their own mean size, its only three in oxides were about 0.4 eV too shallow, and no gate oxide or silicon nitride was checked."], "members": [{"member": "(0/-1)", "note": "-1 is never the stable charge.", "HSE06": 6.01, "DD-r²SCAN": 6.99, "HISS": 6.77, "r²SCAN": 5.21}, {"member": "(-1/-2)", "note": "-1 is never the stable charge. Its own record has further notes. In Ge_Si(-2), Ge has left its site.", "HSE06": 4.97, "DD-r²SCAN": 5.92, "HISS": 5.56, "r²SCAN": 4.27}], "agreement": {"margin": 0.03, "all methods": {"on_each_member's_sign": {"disagree": 0}, "on_each_pair's_order": {"disagree": 0}}, "DD-r²SCAN against HSE06": {"on_each_member's_sign": {"disagree": 0}, "on_each_pair's_order": {"disagree": 0}, "mean_difference": 0.965, "mean_absolute_difference_as_percent_of_the_mean_size": 17.6, "mean_absolute_difference_in_changes_between_members_as_percent_of_their_mean_size": 2.9}, "HISS against HSE06": {"on_each_member's_sign": {"disagree": 0}, "on_each_pair's_order": {"disagree": 0}, "mean_difference": 0.675, "mean_absolute_difference_as_percent_of_the_mean_size": 12.3, "mean_absolute_difference_in_changes_between_members_as_percent_of_their_mean_size": 16.3}, "r²SCAN against HSE06": {"on_each_member's_sign": {"disagree": 0}, "on_each_pair's_order": {"disagree": 0}, "mean_difference": -0.75, "mean_absolute_difference_as_percent_of_the_mean_size": 13.7, "mean_absolute_difference_in_changes_between_members_as_percent_of_their_mean_size": 9.6}}}, {"quantity": "the mean of the two charges' relaxation energies, in eV", "methods_and_checks": ["DFT, in supercells of 120 to 224 sites, with the screened hybrid HSE06, r²SCAN with 1/ε∞ of exact exchange (DD-r²SCAN), the middle-range hybrid HISS and plain r²SCAN. Each has its own band edges and its own curves, along the line between the two charges' minima. A small v is a vacancy. These missed their lab check: 20 in HSE06, mostly in GaN, were too large by 0.17 eV on average (53% of their mean), as an offset and not a factor, though changes within a host were good to 28%."], "members": [{"member": "(0/-1)", "note": "-1 is never the stable charge. HSE06's, DD-r²SCAN's, HISS's and r²SCAN's rest on an extended curve."}, {"member": "(-1/-2)", "note": "-1 is never the stable charge. Its own record has further notes. In Ge_Si(-2), Ge has left its site.", "HSE06": 2.14, "DD-r²SCAN": 2.26, "HISS": 2.29, "r²SCAN": 2.06}]}, {"quantity": "the classical barrier to capturing an electron, in eV, where the level is in the gap and the curves give one under 2.5", "methods_and_checks": ["DFT, in supercells of 120 to 224 sites, with the screened hybrid HSE06, r²SCAN with 1/ε∞ of exact exchange (DD-r²SCAN), the middle-range hybrid HISS and plain r²SCAN. Each has its own band edges and its own curves, along the line between the two charges' minima. A small v is a vacancy. These missed their lab check: half of 16 in HSE06 were 0.12 to 2.3 eV where the measured activation energy is under 0.09, so a high one doesn't show that the real capture is slow."], "members": [{"member": "(0/-1)", "note": "-1 is never the stable charge. HSE06's, DD-r²SCAN's, HISS's and r²SCAN's rest on an extended curve."}, {"member": "(-1/-2)", "note": "-1 is never the stable charge. Its own record has further notes. In Ge_Si(-2), Ge has left its site.", "DD-r²SCAN": 0.01}]}]}